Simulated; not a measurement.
{"property": "capture of carriers at a defect's level", "host": "Hf₀.₅Zr₀.₅O₂ in hafnia's polar orthorhombic form, with Hf and Zr in alternate (001) planes", "formula": "HfZrO4", "space_group": "Pc", "defect": "La on a site of Hf next to Ti on a site of Hf", "symbol": "La_Hf–Ti_Hf", "level": "(0/-1)", "series": ["Capture at the levels of La_Hf–Ti_Hf in Hf₀.₅Zr₀.₅O₂ in hafnia's polar orthorhombic form, with Hf and Zr in alternate (001) planes", "Capture at the (0/-1) level of La_Hf in Hf₀.₅Zr₀.₅O₂ in hafnia's polar orthorhombic form, with Hf and Zr in alternate (001) planes, alone and with a neighbouring defect", "Capture at the (0/-1) level of Ti_Hf in Hf₀.₅Zr₀.₅O₂ in hafnia's polar orthorhombic form, with Hf and Zr in alternate (001) planes, alone and with a neighbouring defect"], "method": "Every value is calculated by DFT, and not measured, in our plane-wave PAW DFT code. Each is under its method's name: the screened hybrid HSE06; DD-r²SCAN, which is r²SCAN with a share of 1/ε∞ = 0.205 of unscreened exact exchange; the middle-range hybrid HISS; or plain r²SCAN, whose gap is too narrow. The cell has 144 sites, on r²SCAN's lattice, with one mean-value k-point and smooth cutoffs centred on 510 eV (HSE06 and HISS) and 540 eV (DD-r²SCAN and r²SCAN). Each charge's start came from a search of many sites, shapes and spins in r²SCAN and HSE06, on an earlier build. HSE06 relaxed those starts. To find two states that a downhill path joins, one charge's structure is then given the other charge and relaxed. Each method relaxed both states at those spins, and followed each along the line through the minima, with closed shells kept unpolarised. Lower electronic states were searched for at both minima's structures, and not at the other points. The points take a looser SCF tolerance than the default, which moved a test's energy by under 0.2 meV. Where the carrier leaves its orbital on the defect, the difference of the two curves is extended as a straight line. Levels have Kumagai and Oba's correction (Phys. Rev. B 89, 195205), and count from that method's own band edges. The ions beyond the cell are added, as a second vibration that a point charge displaces, to the relaxation energies, Huang–Rhys factors, light, barriers and cross-sections. Cross-sections follow Alkauskas, Yan and Van de Walle (Phys. Rev. B 90, 075202), on each method's anharmonic curves. All take HSE06's electron–phonon coupling with the bands within 26 meV of the edge, uncorrected for the cell's charge, and a point charge's Sommerfeld factor at HSE06's harmonic mean mass. That analysis is by our own code. There is no spin–orbit coupling, dispersion term, vibrational entropy or narrowing of the gap by vibrations.", "lab_check": {"result": "This kind missed most of the marks that were set before it was compared with measurements. Only its levels passed. The figures are HSE06's, mostly for Si, Ge and GaN, and no gate oxide or silicon nitride was checked.", "levels": "Passed in HSE06 and DD-r²SCAN, and missed in the other two. 55 of 57 were found, and missed by 0.13 eV on average (10% of the gap), and by up to 0.67. DD-r²SCAN's missed by 0.13, HISS's by 0.18 and r²SCAN's by 0.28. Differences within a host missed by 0.14 eV, which is 90% of their mean size, though those over 0.2 eV had the right sign in 93% of pairs. The only three in oxides (Ga₂O₃ and ZnO) were all about 0.4 eV too shallow (34 to 71% of their depth). HSE06's gaps of GaN and AlN are 8% too narrow, and the other hybrids' 5 to 16% too wide. Oxides' gaps may be further off.", "relaxation_energies": "Missed. 20 were too large by 0.17 eV on average (53% of the measured mean), as an offset and not a factor, and the other hybrids' were larger still. In GaN about 0.07 eV of that comes from how the measured ones are defined. Changes within a host were good to 28%, and those over 0.1 eV had the right sign in 96% of pairs. Ten phonon energies were 37% too low, largely as they leave out the ions beyond the cell.", "light": "Missed. All 16 energies were too low, by 0.45 eV on average (17%; DD-r²SCAN's missed by 12% and HISS's by 11%) and by up to 1.3 in ZnO, though changes over 0.2 eV within a host all had the right sign. Ten widths in GaN were within 11% on average, but their order was unreliable.", "cross_sections": "Missed badly. 30 of 44 got a value. The 16 that release under three times their relaxation energy were off by a median factor of 10, and by up to 10⁵. The other 14 were off by a median factor of about 6,000, and by up to 10¹⁰ or more, nearly all too low, as were all 7 at attractive centres.", "barriers": "Missed. The cross-sections' own had a value for only 11, which missed by 0.02 eV on average, or as much as their size. Of the 16 classical barriers on the curves, 8 were under 0.1 eV, and the rest were 0.12 to 2.3 eV. So a high barrier or a small cross-section here doesn't show that the real capture is slow."}, "known_error": "A random sample, of 69 levels of 25 defects, was repeated in HSE06 in a cell about twice as large, at one k-point. In gaps over 2 eV the levels moved by 0.3% of the gap on average, the relaxation energies by 1.5% of their mean and the barriers by 5% of theirs. In narrower gaps those were 1.3%, 7% and 27%, the last mostly in a few cases. Cross-sections typically moved under twofold, but at worst by over 10⁵ (in Ge). By the later, fuller set of those repeats, about one in nine distances between the minima, and one in seven Huang–Rhys factors, moved by 10% or more. Searching 26 crossings in all coordinates changed their barriers by about 20% of their mean, and lowered 5 by over 0.1 eV. In a small cell, VASP's HSE06 repeated 172 sums of the two relaxation energies to 0.3% of their mean in the wider gaps, and to 0.5% in the narrower. In one more it ended in another electronic state, and was 55% higher. A barrier that rests on an extended curve is rough. Searching 61 defects again, with three times the random moves, found a lower state at 7 of their 183 stable charges (4%).", "definitions": "Q is the mass-weighted distance along the straight line from the higher charge's minimum (x = 0) to the lower's (x = 1). A charge's relaxation energy is its energy at the other's structure above its own minimum. Its phonon energy is from the cell's curvature along Q about that minimum, and its Huang–Rhys factor counts the phonons in its relaxation. A barrier on the curves is the least classical energy at which the two states meet, with the carrier at its band's edge. Tunnelling or a crossing off the line can make a real activation energy far lower, and a repulsive centre's field adds to it. Marcus's is (released − λ)²/4λ, for the mean relaxation energy λ, where the two are within twofold. A capture is inverted if it releases more than the final charge's relaxation energy. Light's energies are vertical ones, between the level and that band's edge. They're given where they lie in the gap and both charges keep the carrier on the defect, and don't show that it glows. A width is at half height, for a Gaussian. It takes one vibration along the line for all those in the cell, and so is narrower than they would give wherever soft and stiff ones both take part. A cross-section is for direct capture by many phonons alone, into one final structure, and is the coefficient over √(3kT/m), with the density-of-states mass. It leaves out capture through excited or hydrogen-like states, other vibrations, Auger capture and light, so a real one can be far larger. The carrier is taken to be in its band, though many oxides trap holes by themselves. A host's atom between the sites, with an empty site beside it, has sometimes just swung aside by about 1 Å, with its bonds whole. A small v is a vacancy.", "notes_with_values_in_HSE06_unless_they_name_another_method": ["In this host HSE06 traps a hole with no defect, about 0.35 eV from its band's edge. So a defect binds one only by as much as its level is deeper than that.", "Some of these results are doubtful; see the notes after them."], "band_gap_eV": {"HSE06": 5.62, "DD-r²SCAN": 6.33, "HISS": 6.49, "r²SCAN": 4.47}, "level_above_valence_band_eV": {"HSE06": 0.82, "DD-r²SCAN": 1.2, "HISS": 1.27, "r²SCAN": 0.22}, "distance_between_the_minima_u½Å": {"HSE06": 2.97, "DD-r²SCAN": 3.09, "HISS": 3.16, "r²SCAN": 2.8}, "longest_move_of_an_atom_Å": {"HSE06": 0.24, "DD-r²SCAN": 0.22, "HISS": 0.22, "r²SCAN": 0.22}, "part_of_each_relaxation_energy_from_ions_beyond_the_cell_eV": 0.29, "states": [{"charge": 0, "net_spin_μB": 1, "structure_in_HSE06": "One La lies on a 7-fold site of Hf, with 8 O at 2.21 to 3.00 Å. One Ti lies on a 7-fold site of Hf, with 7 O at 1.86 to 2.43 Å. Those two atoms are 3.85 Å apart.", "relaxation_is_a_rough_one_from_an_extended_curve_in": "HSE06, DD-r²SCAN and r²SCAN", "relaxation_energy_eV": {"HSE06": 1.21, "DD-r²SCAN": 1.3, "HISS": 1.41, "r²SCAN": 0.91}, "phonon_energy_meV": {"HSE06": 32, "DD-r²SCAN": 31, "HISS": 32, "r²SCAN": 29}, "Huang_Rhys_factor": {"HSE06": 32.0, "DD-r²SCAN": 36.0, "HISS": 39.0, "r²SCAN": 25.0}}, {"charge": -1, "net_spin_μB": 0, "structure_in_HSE06": "One La lies on a 7-fold site of Hf, with 8 O at 2.21 to 2.94 Å. One Ti lies on a 7-fold site of Hf, with 7 O at 1.79 to 2.68 Å. Those two atoms are 3.79 Å apart.", "relaxation_energy_eV": {"HSE06": 1.53, "DD-r²SCAN": 1.5, "HISS": 1.55, "r²SCAN": 1.29}, "phonon_energy_meV": {"HSE06": 34, "DD-r²SCAN": 33, "HISS": 33, "r²SCAN": 32}, "Huang_Rhys_factor": {"HSE06": 40.0, "DD-r²SCAN": 40.0, "HISS": 41.0, "r²SCAN": 35.0}}], "electron_capture": {"reaction": "La_Hf–Ti_Hf(0) + e⁻ → La_Hf–Ti_Hf(-1)", "centre": "neutral", "energy_released_eV": {"HSE06": 4.8, "DD-r²SCAN": 5.13, "HISS": 5.23, "r²SCAN": 4.24}, "Marcus's_barrier_eV": {"HSE06": 2.14, "DD-r²SCAN": 2.5, "HISS": 2.37, "r²SCAN": 2.25}, "emitted_light_eV": {"HSE06": 3.26, "DD-r²SCAN": 3.64, "HISS": 3.68, "r²SCAN": 2.96}, "its_width_at_0_K_eV": {"HSE06": 0.63, "DD-r²SCAN": 0.6, "HISS": 0.6, "r²SCAN": 0.59}, "doubts_on_the_cross_section": "In HSE06 the capture releases over three times its relaxation energy, where one vibration gives far too little, and other routes usually take over.", "direct_multiphonon_cross_section_at_300_K_cm²": {"HSE06": "under 1e-24", "DD-r²SCAN": "under 1e-24", "HISS": "under 1e-24", "r²SCAN": "under 1e-24"}, "in_HSE06": {"coupling_eV_per_u½Å": 0.024, "coupling_taken_at": "La_Hf–Ti_Hf(0)", "Sommerfeld_factor_at_300_K": 1.0}}, "hole_capture": {"reaction": "La_Hf–Ti_Hf(-1) + h⁺ → La_Hf–Ti_Hf(0)", "centre": "attractive", "energy_released_eV": {"HSE06": 0.82, "DD-r²SCAN": 1.2, "HISS": 1.27, "r²SCAN": 0.22}, "barrier_rests_on_an_extended_curve_in": "HSE06, DD-r²SCAN and r²SCAN", "barrier_on_the_curves_eV": {"HSE06": 0.04, "DD-r²SCAN": 0.0, "HISS": 0.01}, "Marcus's_barrier_eV": {"HSE06": 0.06, "DD-r²SCAN": 0.01, "HISS": 0.01, "r²SCAN": 0.18}, "absorbed_light_that_frees_the_carrier_eV": {"HSE06": 2.35, "DD-r²SCAN": 2.69, "HISS": 2.82, "r²SCAN": 1.51}, "doubts_on_the_cross_section": "A value over 1.7e-14 cm² passes what s-wave scattering allows at 300 K, so it only shows that the capture is very fast.", "direct_multiphonon_cross_section_at_300_K_cm²": {"HSE06": 9.3e-14, "DD-r²SCAN": 3.4e-13, "HISS": 3.3e-13, "r²SCAN": 1.4e-15}, "its_range_among_the_hybrids_in_decades": 0.6, "in_HSE06": {"coupling_eV_per_u½Å": 0.038, "coupling_taken_at": "La_Hf–Ti_Hf(0)", "Sommerfeld_factor_at_300_K": 9.0, "coefficient_at_300_K_cm³_per_s": 6.9e-07, "cross_section_cm²": {"150 K": 1.5e-13, "450 K": 7e-14}, "its_activation_energy_near_300_K_eV": -0.02}}, "agreement_between_methods": {"the_level_lies": {"in the gap's lower half": "HSE06, DD-r²SCAN, HISS and r²SCAN"}, "the_lower_barrier_on_the_curves_is": {"the hole's": "HSE06, DD-r²SCAN, HISS and r²SCAN"}, "the_electron's_capture_is": {"inverted": "HSE06, DD-r²SCAN, HISS and r²SCAN"}, "the_hole's_capture_is": {"not inverted": "HSE06, DD-r²SCAN, HISS and r²SCAN"}, "range_of_λ_among_the_hybrids_as_percent_of_its_mean": 8}, "atoms_in_HSE06": {"orbital_that_takes_the_carrier": "By Löwdin's projections at x = 0.5 and one k-point, which can make like atoms differ, it has 52% on O6 (mostly p), 25% on O1 (mostly p) and 5% on O13 (mostly p), and 3% on the half of the atoms that is furthest from the defect.", "bonds_and_near_distances_that_change_most_Å_from_0_to_-1": ["O1–O6 2.23 → 2.57", "O11–Ti1 2.431 → 2.678", "O2–Ti1 1.934 → 2.099", "O1–La1 2.605 → 2.459", "O6–Ti1 2.150 → 2.009", "O5–Ti1 2.062 → 2.202", "Zr1–O6 2.258 → 2.145"], "columns": "atom | place at x = 0, in Å from the defect's middle | move to x = 1, in Å | moments at x = 0 and 1, in μB | Bader charges likewise", "nearest_atoms": ["La1 | -1.37 -1.35 -0.04 | -0.03 0.01 0.01 | 0.01 0.00 | 2.19 2.19", "Ti1 | 1.37 1.35 0.04 | 0.09 -0.21 -0.06 | -0.02 0.00 | 2.42 2.41", "O1 | 0.81 -0.17 -0.85 | -0.22 0.01 -0.01 | 0.34 0.00 | -1.09 -1.25", "O2 | 0.00 2.20 1.11 | 0.00 -0.02 -0.03 | 0.00 0.00 | -1.33 -1.37", "O3 | 1.84 0.28 1.67 | 0.03 -0.06 -0.03 | 0.00 0.00 | -1.32 -1.32", "O4 | 2.30 2.52 -1.29 | -0.02 -0.01 0.00 | 0.00 0.00 | -1.35 -1.36", "O5 | 2.58 2.58 1.18 | 0.02 -0.01 0.03 | 0.00 0.00 | -1.35 -1.37", "O6 | 3.00 0.20 -0.76 | 0.11 0.06 0.02 | 0.58 0.00 | -0.98 -1.33", "O7 | -2.29 0.45 -0.94 | -0.04 -0.01 -0.03 | 0.00 0.00 | -1.36 -1.36", "O8 | -2.80 -2.58 1.28 | -0.01 -0.01 0.02 | 0.00 0.00 | -1.37 -1.37", "O9 | -0.72 -0.42 2.03 | 0.00 -0.01 0.02 | 0.00 0.00 | -1.34 -1.34", "O10 | -0.13 -2.87 -1.41 | -0.03 -0.01 0.01 | 0.00 0.00 | -1.39 -1.39", "O11 | -0.34 2.30 -1.39 | -0.08 0.07 -0.07 | 0.00 0.00 | -1.36 -1.35", "O12 | 0.01 -2.87 1.28 | -0.01 -0.01 0.00 | 0.00 0.00 | -1.37 -1.37", "Zr1 | 3.61 1.24 -2.67 | 0.00 -0.03 0.07 | 0.00 0.00 | 2.73 2.74", "O13 | 5.61 -0.42 -0.83 | 0.08 -0.02 0.01 | 0.04 0.00 | -1.37 -1.38"]}, "curves_in_HSE06": {"columns": "x | Q in u½Å | the cell's energy in eV above its own minimum, of La_Hf–Ti_Hf(0) | of La_Hf–Ti_Hf(-1). Brackets mark a point that the curve leaves out, as one charge's electrons are changing their state there or before it, and a dash one that wasn't obtained.", "points": ["-1.38 | -4.10 | 2.622 | (7.509)", "-1.04 | -3.10 | 1.421 | 5.510", "-0.71 | -2.10 | 0.619 | 3.783", "-0.37 | -1.09 | 0.158 | 2.376", "0.00 | 0.00 | 0.000 | 1.247", "0.25 | 0.74 | 0.067 | 0.693", "0.50 | 1.48 | 0.254 | 0.305", "0.75 | 2.23 | 0.535 | 0.075", "1.00 | 2.97 | (0.767) | 0.000", "1.34 | 3.98 | (0.886) | 0.137", "1.71 | 5.08 | (1.321) | 0.598", "2.09 | 6.20 | (2.095) | 1.401", "2.48 | 7.37 | (3.265) | 2.602"]}, "host_crystal": {"primitive_cell_Å": ["0.0000 5.0511 0.0000", "-0.0077 0.0000 5.0781", "5.2654 0.0000 -0.0080"], "supercell_matrix": [[-2, 1, -1], [1, -2, -1], [-1, -2, 1]], "nearest_image_Å": 12.5, "means_over_directions_in_r²SCAN": {"optical_permittivity": 4.88, "static_permittivity": 23.6, "mean_longitudinal_optical_phonon_meV": 83}, "masses_of_one_band_and_valley_in_HSE06": {"electron": {"density_of_states": 1.8, "harmonic_mean": 1.8}, "hole": {"density_of_states": 2.5, "harmonic_mean": 1.7}}}, "notes_on_the_results": {"notes_with_values_in_HSE06_unless_they_name_another_method": ["The search for starts, in HSE06 or r²SCAN, met a state well under its own lowest La_Hf–Ti_Hf(0), at this charge or another, in which the host had rearranged further or another defect had formed. That state wasn't taken as a start."]}, "run_times": ["HSE06 relaxation and search for lower electronic states in our DFT code, 3 runs (144 atoms): 35 to 37 s each on one H100.", "HSE06 in our DFT code: both charges' relaxations, the points of both curves, and the searches for lower electronic states (144 atoms): 233 s on one H100.", "HSE06 relaxation of the perfect supercell, and band edges in the primitive cell, in our DFT code (144 atoms): 24 s on one H200.", "HSE06 electron–phonon couplings with the band edges in our DFT code (144 atoms): 101 s on one H100.", "DD-r²SCAN in our DFT code: both charges' relaxations, the points of both curves, and the searches for lower electronic states (144 atoms): 300 s on one H100.", "DD-r²SCAN relaxation of the perfect supercell, and band edges in the primitive cell, in our DFT code (144 atoms): 24 s on one H200.", "HISS in our DFT code: both charges' relaxations, the points of both curves, and the searches for lower electronic states (144 atoms): 373 s on one H100.", "HISS relaxation of the perfect supercell, and band edges in the primitive cell, in our DFT code (144 atoms): 34 s on one H200.", "r²SCAN in our DFT code: both charges' relaxations, the points of both curves, and the searches for lower electronic states (144 atoms): 975 s on 32 vCPUs (Intel Xeon 6975P-C).", "r²SCAN relaxation of the perfect supercell, and band edges in the primitive cell, in our DFT code (144 atoms): 17 s on 32 vCPUs (AMD EPYC)."]}